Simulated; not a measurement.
{"formula": "LiZn(CO3)(OH)", "space_group": "Pmn2_1", "property": "elastic stiffness", "method": {"name": "r²SCAN, from the stresses under strains of about 1% with the atoms relaxed, at 0 K", "program": "dft", "known_error": "In our tests of r²SCAN on semiconductors and insulators without moments, the bulk modulus was typically 6% from the measured one (167 crystals), and the shear modulus 4%, mostly too high (57)."}, "notes": ["The constants are the independent ones, in Voigt's notation, with x along a and y in the plane of a and b.", "The first three moduli are a polycrystal's, as Hill's means of Reuss's and Voigt's bounds, and they give the sound speeds and the Debye temperature. The hydrostatic bulk modulus is a single crystal's, in the limit of zero pressure. The minimum conductivity is Cahill's estimate of what vibrations alone would carry in the same solid fully disordered, at high temperature, and isn't the crystal's.", "An elastically stable crystal can still have unstable vibrations.", "The remaining notes are on the crystal's structure and ground state.", "The gap in r²SCAN is typically 20 to 30% too narrow, by our tests."], "caution": "Some of these results are doubtful; see the notes after them.", "structure": {"cell": {"a": 3.305, "b": 5.292, "c": 9.531}, "sites": [["Li", "2a", 0, 0.1668, 0], ["Zn", "2a", 0, 0.4295, 0.338], ["H", "2a", 0, 0.6283, 0.029], ["C", "2a", 0, 0.9413, 0.2715], ["O", "2a", 0, 0.1485, 0.1996], ["O", "2a", 0, 0.5258, 0.9436], ["O", "2a", 0, 0.728, 0.2079], ["O", "2a", 0, 0.9549, 0.4061]], "relaxed_in": "r²SCAN", "starting_structure": "a calculated one from the Open Quantum Materials Database"}, "values": {"bulk_modulus_GPa": 61.2, "shear_modulus_GPa": 16.8, "young_modulus_GPa": 46.2, "poisson_ratio": 0.37, "elastically_stable": true, "elastic_constants_GPa": {"C11": 78.9, "C12": 29.7, "C13": 35.5, "C22": 134, "C23": 56.0, "C33": 120, "C44": 23.8, "C55": 5.6, "C66": 7.6}, "density_g_per_cm3": 2.98, "hydrostatic_bulk_modulus_GPa": 58.5, "bulk_modulus_bounds_GPa": [58.5, 64.0], "shear_modulus_bounds_GPa": [12.1, 21.5], "universal_anisotropy_index": 4.0, "bulk_over_shear_modulus": 3.64, "young_moduli_along_x_y_z_GPa": [66.8, 106, 89.3], "linear_compressibilities_along_x_y_z_per_TPa": [9.57, 3.77, 3.74], "longitudinal_sound_speed_km_per_s": 5.3, "transverse_sound_speed_km_per_s": 2.38, "mean_sound_speed_km_per_s": 2.68, "debye_temperature_K": 365, "minimum_lattice_thermal_conductivity_W_per_m_K": 1.2}, "ground_state": {"method": "r²SCAN", "program": "dft", "energy_above_hull_meV_per_atom": 0, "magnetic_order": "none"}, "notes_on_the_results": {"notes": ["The crystal is so anisotropic that its polycrystal's shear modulus, and what follows from that, is only a rough guide."]}, "run_times": {"this_property": ["r²SCAN relaxation in a fixed cell for the elastic constants, 7 runs (16 atoms, 112 k-points): from 12 s (5 steps) to 22 s (6 steps) on 16 vCPUs (AMD EPYC), summing to 2.2 min."]}}